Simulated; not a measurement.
{"formula": "Cd2SnSiP4", "space_group": "I-4", "property": "point defect", "of": {"defect": "In on Cd's site", "site": ["Cd", "2a", 0, 0, 0]}, "method": {"name": "HSE06 supercell at one k-point, with the atoms held where r²SCAN left them after a search in PBEsol, and corrected for its size", "program": "VASP 6.6.1, with our DFT code for the band gap and the permittivities, and pydefect 0.10.1 for the correction", "known_error": "Twenty donors' levels were 0.13 eV from measured ones on average, but the eight deeper than 0.1 eV were 0.3 off and the worst 1.2."}, "notes": ["VASP then ran HSE06 on four of the defect's structures and on the perfect cell, with the atoms held. Those are the states that were stable in r²SCAN or might become so, and the hybrid hasn't tested any other charge. The valence-band top is the perfect cell's highest level, moved by r²SCAN's step from its k-point to the true top, and the gap of 2.0 eV is HSE06's by our DFT code. These values leave out spin–orbit coupling, which hardly changes the ground state's gap.", "Only the nearest neighbours are listed, so longer bonds may be left out.", "A shallow level's depth isn't the hybrid's own, since the model takes its mass and permittivity from the study in r²SCAN.", "The remaining notes are on the crystal's structure and ground state.", "The gap in r²SCAN is typically 20 to 30% too narrow, by our tests."], "caution": "Some of these results are doubtful; see the notes after them.", "values": {"host_band_gap_eV": 1.95, "stable_charges": [1, 0], "transition_levels": [{"charges": "+1/0", "above_valence_band_eV": 1.94, "below_conduction_band_eV": 0.01, "kind": "shallow donor"}]}, "structure": {"cell": {"a": 5.81, "c": 11.054}, "sites": [["Cd", "2a", 0, 0, 0], ["Cd", "2c", 0, 0.5, 0.25], ["Sn", "2b", 0, 0, 0.5], ["Si", "2d", 0, 0.5, 0.75], ["P", "8g", 0.2231, 0.2709, 0.6338]], "relaxed_in": "r²SCAN", "starting_structure": "a calculated one, made by putting other elements into a structure from the Materials Project or the Crystallography Open Database and relaxing it with the learned potential PET-OMat"}, "ground_state": {"method": "r²SCAN", "program": "our DFT code", "energy_above_hull_meV_per_atom": 4, "magnetic_order": "none"}, "notes_on_the_results": {"notes": ["Charges from +1 to −3 were calculated, in a supercell of 48 atoms whose images lie 10.7 Å apart. There, at one mean-value k-point, away from Γ, VASP relaxed 21 defect structures with PBEsol, and then, with r²SCAN, the best at each charge that the defect held. A relaxation stops, often at its first step in the second functional, once it is predicted to gain under 4 meV more in the first or 8 meV in the second, and that gain is counted. One that runs out of steps may have up to 50 meV left. The size correction (after Kumagai and Oba) uses a static permittivity of 12.7 to 13.0 by axis. Of two sites it is on the one that is lowest at a charge of +1, by 0.07 eV in PBEsol. Its other charges were started only there, and on another site its levels may differ.", "As the Fermi level rises through the gap, the defect's charge goes from +1 to 0. (+1/0) is shallow: no deeper state of its electron was found, and a hydrogen-like model with a calculated band mass of 0.16 free-electron masses binds it by roughly 0.013 eV. No negative state was found to be stable in the gap (though the crossing (+1/−1) lies only 0.22 eV inside the conduction band).", "Counting from the valence-band top, the study from r²SCAN's energies, in the same gap, has (+1/0) shallow, about 0.013 eV from the conduction-band bottom by a hydrogen-like model.", "At a charge of +1, it has 4 P at 2.55 Å, where Cd had 4 P at 2.56 Å.", "At a charge of −3 at least one starting structure didn't settle, or rearranged the whole cell, and is left out."]}, "run_times": {"this_property": ["Our DFT code, r²SCAN single point (8 atoms, 4×4×4 k-mesh): 9 s on 4 vCPUs (AMD EPYC).", "Our DFT code, HSE06 single point with band energies (8 atoms, 4×4×4 k-mesh, bands at 2 k-points): 47 s on 16 vCPUs (AMD EPYC).", "Our DFT code, r²SCAN single point with band energies (8 atoms, 5×5×5 k-mesh, bands at 4 k-points): 9 s on 4 vCPUs (AMD EPYC).", "Our DFT code, r²SCAN DFPT Γ-point phonons, permittivity and Born charges with their ground state (8 atoms, 75 k-points, 7×7×7 k-mesh for the density and further k-points of its own for the field's response): 45 s on 16 vCPUs (AMD EPYC).", "pydefect, finite-size charge corrections, 28 runs: 2 to 4 s each on 4 vCPUs (AMD EPYC), summing to 76 s.", "Its runs, timed or not, include those on the perfect crystal, and the semilocal search for the defect's structures."]}}